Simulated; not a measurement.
{"formula": "Li2ZrF6", "space_group": "P-31m", "property": "relaxed structure and ground state", "method": {"name": "r²SCAN+D3", "program": "dft", "in_general": "The crystal is relaxed with density functional theory in a plane-wave PAW code, using r²SCAN+D3, with spin. That is r²SCAN, a meta-GGA functional, with the D3(BJ) correction for dispersion forces. DFT starts from a learned potential's guess (PET-MAD or PET-OMat) where that lies near the starting structure, and from the starting structure too where the guess goes far. A few collinear magnetic orders are tried wherever a moment survives, and the relaxation keeps the starting symmetry unless such an order lowers it. All this is at 0 K, for perfectly ordered crystals, without zero-point energy, spin–orbit coupling or a Hubbard U. D3 adds an attraction between pairs of atoms, whose strength goes by their elements and their numbers of neighbours. It is used with Becke–Johnson damping and without its three-body term. D4 has one, but its pair terms differ too, since they depend on charges and have other fitted numbers. In the binding between layers, chains or molecules, that difference outweighed the triples in about half of 38 crystals that we compared. For some elements the pairs' strength can change abruptly with the number of neighbours, which put steps of up to 75 meV per atom in the energies of their measured crystals as we scaled the cells. Such steps turned up with Cr, Mn, Fe, Co, Ni, Ge, Mo, Tc, Ru, Pd, In, Sn, W, Re, Tl and Pb, though seldom with some of them."}, "values": {"volume_Å3_per_atom": 10.79, "density_g_per_cm3": 3.75, "formation_energy_eV_per_atom": -3.706, "band_gap_eV": 7.51, "least_direct_gap_eV": 7.59, "magnetic_order": "none"}, "structure": {"cell": {"a": 4.924, "c": 4.626}, "sites": [["Li", "2c", "1/3", "2/3", 0], ["Zr", "1b", 0, 0, 0.5], ["F", "6k", 0.3319, 0, 0.2428]], "relaxed_in": "r²SCAN+D3", "starting_structure": "a measured one from the Crystallography Open Database", "before_relaxation": {"space_group": "P-31m", "cell": {"a": 4.973, "c": 4.658}, "sites": [["Li", "2c", "1/3", "2/3", 0], ["Zr", "1b", 0, 0, 0.5], ["F", "6k", 0.3276, 0, 0.245]]}}, "measured": ["Measured at an unlisted temperature: a = 4.973 Å and c = 4.658 Å (Brunton, Acta Crystallographica B 29, 2294, 1973; COD 2106851). The relaxed volume is 2.6% smaller. In the measured cell, the relaxed fractional coordinates put every atom within 0.03 Å of its measured place."], "notes_on_the_results": {"notes": ["Relaxed Li₂ZrF₆: space group P-31m, 9 atoms in the primitive cell, 10.79 Å³ per atom, 3.75 g/cm³", "Neighbours: Li has 6 F at 1.99 Å [LiF₆ octahedron]. Zr has 6 F at 2.02 Å [ZrF₆ octahedron]. F has 2 Li at 1.99 Å and 1 Zr at 2.02 Å. The shortest Li–Li distance is 2.84 Å and Li–Zr 3.67 Å.", "Formation energy: −3.706 eV per atom, from bcc Li (space group Im-3m), ω-Zr (space group P6/mmm; r²SCAN+D3 puts this form 16 meV per atom lower than hcp Zr) and F₂ molecules.", "Magnetism: no moments survive from a start with parallel spins.", "Band gap (r²SCAN+D3): 7.51 eV, indirect, from Γ to M. The least direct gap is 7.59 eV, at a point near k = (0.44, 0, 0). Here k is in the reciprocal axes of the conventional cell."]}, "run_times": {"this_calculation": ["r²SCAN+D3 single point, 2 runs (9 atoms): 4 s (5×5×5 k-mesh, spin-polarised) and 5 s (8×8×8 k-mesh) on 4 vCPUs (AMD EPYC).", "r²SCAN+D3 relaxation (9 atoms, 5×5×5 k-mesh, 8 steps): 6 s on 4 vCPUs (AMD EPYC).", "r²SCAN+D3 single point with band energies, 3 runs (9 atoms, 5×5×5 k-mesh): from 3 s (bands at 21 k-points) to 7 s (bands at 106 k-points) on 4 vCPUs (AMD EPYC), summing to 14 s.", "s-dftd3, D3 dispersion energies at several volumes (9 atoms): 2 s on 4 vCPUs (Intel Xeon).", "Together these used 2.1 vCPU-minutes."]}}